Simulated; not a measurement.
{"material": "amorphous Ge₁₆Sb₁₀As₆S₆₈", "nominal_atomic_percent": {"As": 6.0, "Ge": 16.0, "S": 68.0, "Sb": 10.0}, "how_its_cells_were_made": "A learned potential (a NEP) cooled 6 melts of about 100 atoms (starting temperature 1200 K) at 0.7 K/ps, under 0.3 GPa, and another, PET-MAD, annealed them. VASP, in r²SCAN+rVV10 without spin, then relaxed each glass's atoms and volume at 0 K. The melts were cooled under a load, which was chosen to bring six trial glasses near their measured densities. So fast a quench leaves more disorder than a real glass has, and the composition may really crystallise or unmix.", "cell": "Number 4 of 6. One cell's values scatter about the glass's.", "atoms_in_the_cell": {"As": 6, "Ge": 16, "S": 68, "Sb": 10}, "structure": {"method": "A learned potential's quench, last relaxed in r²SCAN+rVV10 by our DFT code.", "cubic_cell_side_angstrom": 14.062, "positions_angstrom": {"As": [[1.1, 7.5, 3.7], [0.28, 8.73, 0.46], [8.48, 4.11, 13.65], [3.88, 2.95, 5.24], [13.34, 4.53, 7.53], [4.75, 7.19, 9.36]], "Ge": [[6.38, 11.07, 12.46], [0.1, 9.37, 11.5], [7.11, 11.05, 4.58], [13.96, 2.23, 11.69], [6.66, 6.07, 1.76], [2.34, 5.97, 8.11], [9.24, 7.56, 7.89], [5.24, 9.3, 2.35], [3.66, 2.29, 1.94], [7.37, 1.31, 8.78], [9.46, 1.39, 0.67], [3.82, 11.27, 4.94], [4.86, 3.68, 8.44], [2.0, 4.45, 2.86], [9.19, 10.53, 6.58], [8.95, 2.1, 6.45]], "S": [[5.33, 9.12, 12.05], [2.92, 3.24, 11.74], [10.87, 6.54, 9.0], [13.23, 0.26, 3.15], [7.36, 9.61, 2.87], [2.65, 6.79, 10.15], [9.14, 11.92, 4.79], [2.63, 3.74, 8.18], [0.1, 1.74, 9.51], [3.57, 12.99, 7.64], [12.06, 13.0, 10.39], [13.0, 11.02, 12.61], [0.23, 10.12, 9.43], [8.63, 3.13, 8.41], [4.42, 11.01, 1.1], [8.95, 3.34, 4.57], [4.91, 12.06, 11.05], [10.32, 8.67, 6.22], [0.26, 5.77, 2.49], [6.99, 10.04, 6.56], [8.36, 0.04, 10.27], [10.06, 11.67, 8.26], [11.78, 2.45, 11.87], [5.29, 1.75, 9.49], [13.07, 7.46, 11.49], [8.52, 11.2, 11.83], [5.11, 7.52, 1.02], [5.7, 3.7, 6.38], [4.11, 9.13, 4.29], [11.11, 14.05, 0.1], [11.99, 12.81, 3.61], [7.44, 0.48, 6.69], [0.72, 0.6, 13.0], [8.79, 6.62, 1.4], [13.78, 10.95, 0.46], [8.57, 0.25, 2.37], [5.52, 12.55, 4.26], [10.83, 9.36, 0.5], [10.97, 1.17, 6.21], [11.43, 5.06, 6.41], [1.76, 9.0, 2.11], [4.17, 0.66, 0.59], [8.14, 8.74, 9.32], [2.02, 12.41, 4.31], [4.08, 7.01, 7.19], [0.44, 6.46, 7.09], [6.33, 5.92, 3.94], [8.11, 1.91, 13.05], [5.23, 2.28, 3.53], [14.06, 3.09, 5.91], [5.79, 5.18, 9.77], [10.68, 9.24, 2.54], [1.82, 8.96, 12.84], [3.61, 10.99, 7.16], [12.23, 1.92, 2.67], [3.36, 4.35, 1.1], [9.65, 6.93, 12.14], [13.87, 12.67, 7.25], [1.1, 4.02, 12.28], [6.2, 11.85, 0.48], [11.65, 7.53, 3.18], [13.12, 8.23, 4.41], [1.67, 2.23, 3.01], [3.12, 5.08, 4.66], [4.83, 10.1, 10.25], [9.98, 3.49, 1.2], [6.46, 4.17, 0.64], [7.76, 6.17, 6.97]], "Sb": [[10.19, 12.55, 1.8], [0.34, 12.61, 9.67], [3.07, 0.86, 12.43], [10.91, 8.41, 10.63], [11.78, 3.1, 4.95], [1.68, 13.9, 6.27], [7.89, 11.74, 9.42], [11.69, 1.24, 9.67], [8.64, 8.4, 13.75], [8.63, 5.95, 4.74]]}}, "density": {"method": "The volume that VASP's r²SCAN+rVV10 gave after the learned potential's quench.", "known_error": "It was about 4% under the measured density in 32 chalcogenide glasses and films.", "g_per_cm3": 2.99}, "thermal_conductivity": {"method": "Calculated by the harmonic theory of Allen and Feldman, in r²SCAN+rVV10 without spin, by our plane-wave PAW DFT code. That relaxed the cell's atoms again at its volume, to 0.003 eV/Å, and found its force constants by perturbation theory, at 300 eV and Γ. They were interpolated to 4×4×4 wavevectors. The long-ranged forces of the Born charges are left out in this cell, where the filled and empty levels at that k-point, which may be a defect's, lie within 0.5 eV, and the levels there are smeared by 0.05 eV. A mode's diffusivity sums its couplings to the others by the heat flux, and we gave that sum's delta function a Gaussian's standard deviation of 0.59 meV, which is four spacings of the lower half of the modes. The modes have Bose–Einstein statistics, and the structure is frozen at every temperature. Anharmonicity, the long free paths of sound waves, any electrons' heat and a film's interfaces are left out.", "known_error": "It usually reads low, and it failed its check on changes. For about 35 chalcogenide glasses and films at room temperature, it gave a median of about 0.75 of the measured value, and 0.6 to 1.15 for eight in ten. Most bulk selenides read about 0.7, as did Ge₂Sb₂Te₅, the best-measured film, while one laboratory's films and two Te-rich glasses mostly read high. It followed the changes among bulk Ge–Ga–Se glasses, but among like tellurides it did worse than assuming none. Other temperatures are unchecked, and many such glasses soften or crystallise below 600 K.", "at_300_k_w_per_m_k": 0.149, "along_x_y_and_z_at_300_k_w_per_m_k": [0.144, 0.133, 0.169], "by_temperature_w_per_m_k": {"100 K": 0.126, "150 K": 0.137, "200 K": 0.143, "250 K": 0.147, "300 K": 0.149, "400 K": 0.151, "500 K": 0.152, "600 K": 0.152}}, "run_times": ["r²SCAN+rVV10 relaxation, perturbation theory and Allen–Feldman sums in our DFT code (100 atoms): 536 s on 16 vCPUs (AMD EPYC)."]}